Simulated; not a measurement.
{"formula": "C18H18Br2N2O2", "space_group": "P-1", "property": "electric field gradients and quadrupole couplings", "method": {"name": "r²SCAN+rVV10", "program": "dft", "known_error": "In our tests on 74 crystals, 83 quadrupole couplings of various elements lay typically 10% from the measured ones, and within 25% four times in five, though small ones can be far off."}, "notes": ["The gradients are for atoms at rest. Vzz is the tensor's principal value of largest size. A coupling is the size of eQVzz/h, for the isotope's tabulated quadrupole moment Q (Stone, IAEA, INDC(NDS)-0833, 2021). A site's number counts its element's sites in the structure's order.", "Our tests had no ²H, and no ¹⁴N in a molecule. Where water or a CH₃, NH₃ or NH₄ group turns, a measured coupling is an average, and can be far smaller.", "The remaining notes are on the crystal's structure and ground state.", "In a crystal of molecules, the gap in r²SCAN+rVV10 was typically 35 to 45% narrower than by G₀W₀ in our tests."], "caution": "Some of these results are doubtful; see the notes after them.", "values": {"sites": {"C1": {"Vzz_1e21_V_per_m2": -2.83, "asymmetry": 0.11}, "C2": {"Vzz_1e21_V_per_m2": 3.71, "asymmetry": 0.62}, "C3": {"Vzz_1e21_V_per_m2": -0.67, "asymmetry": 0.92}, "C4": {"Vzz_1e21_V_per_m2": 0.75, "asymmetry": 0.58}, "C5": {"Vzz_1e21_V_per_m2": 2.4, "asymmetry": 0.19}, "C6": {"Vzz_1e21_V_per_m2": -3.36, "asymmetry": 0.86}, "C7": {"Vzz_1e21_V_per_m2": 2.32, "asymmetry": 0.12}, "C8": {"Vzz_1e21_V_per_m2": 2.61, "asymmetry": 0.16}, "C9": {"Vzz_1e21_V_per_m2": 2.62, "asymmetry": 0.21}, "H1": {"Vzz_1e21_V_per_m2": 2.72, "asymmetry": 0.02, "isotope": "2H", "quadrupole_coupling_size_MHz": 0.188, "highest_NQR_line_MHz": 0.142}, "H2": {"Vzz_1e21_V_per_m2": 2.68, "asymmetry": 0.03, "isotope": "2H", "quadrupole_coupling_size_MHz": 0.185, "highest_NQR_line_MHz": 0.14}, "H3": {"Vzz_1e21_V_per_m2": 2.85, "asymmetry": 0.08, "isotope": "2H", "quadrupole_coupling_size_MHz": 0.197, "highest_NQR_line_MHz": 0.152}, "H4": {"Vzz_1e21_V_per_m2": 2.75, "asymmetry": 0.02, "isotope": "2H", "quadrupole_coupling_size_MHz": 0.19, "highest_NQR_line_MHz": 0.143}, "H5": {"Vzz_1e21_V_per_m2": 2.71, "asymmetry": 0.06, "isotope": "2H", "quadrupole_coupling_size_MHz": 0.187, "highest_NQR_line_MHz": 0.143}, "H6": {"Vzz_1e21_V_per_m2": 3.15, "asymmetry": 0.21, "isotope": "2H", "quadrupole_coupling_size_MHz": 0.218, "highest_NQR_line_MHz": 0.175}, "H7": {"Vzz_1e21_V_per_m2": 2.98, "asymmetry": 0.06, "isotope": "2H", "quadrupole_coupling_size_MHz": 0.206, "highest_NQR_line_MHz": 0.158}, "H8": {"Vzz_1e21_V_per_m2": 2.9, "asymmetry": 0.09, "isotope": "2H", "quadrupole_coupling_size_MHz": 0.201, "highest_NQR_line_MHz": 0.155}, "H9": {"Vzz_1e21_V_per_m2": 2.89, "asymmetry": 0.06, "isotope": "2H", "quadrupole_coupling_size_MHz": 0.2, "highest_NQR_line_MHz": 0.153}, "O": {"Vzz_1e21_V_per_m2": -15.1, "asymmetry": 0.29, "isotope": "17O", "quadrupole_coupling_size_MHz": 9.37, "highest_NQR_line_MHz": 2.77}, "N": {"Vzz_1e21_V_per_m2": -7.17, "asymmetry": 0.36, "isotope": "14N", "quadrupole_coupling_size_MHz": 3.55, "highest_NQR_line_MHz": 2.98}, "Br": {"Vzz_1e21_V_per_m2": 72.9, "asymmetry": 0.09, "Vzz_axis": "towards a neighbouring C", "isotope": "79Br", "quadrupole_coupling_size_MHz": 544, "highest_NQR_line_MHz": 272}}}, "structure": {"cell": {"a": 5.001, "b": 8.162, "c": 10.482, "alpha": 95.71, "beta": 100.63, "gamma": 94.23}, "sites": [["C", "2i", 0.0228, 0.2395, 0.0226], ["C", "2i", 0.0578, 0.8343, 0.7646], ["C", "2i", 0.0728, 0.9899, 0.5687], ["C", "2i", 0.0909, 0.1314, 0.3675], ["C", "2i", 0.1184, 0.392, 0.847], ["C", "2i", 0.135, 0.671, 0.2263], ["C", "2i", 0.1962, 0.3459, 0.9715], ["C", "2i", 0.2257, 0.8273, 0.0551], ["C", "2i", 0.3049, 0.7828, 0.1797], ["H", "2i", 0.108, 0.1105, 0.628], ["H", "2i", 0.1319, 0.2504, 0.4294], ["H", "2i", 0.2505, 0.4775, 0.8084], ["H", "2i", 0.2733, 0.9461, 0.5658], ["H", "2i", 0.2902, 0.0892, 0.3592], ["H", "2i", 0.3126, 0.2019, 0.1827], ["H", "2i", 0.358, 0.9139, 0.0184], ["H", "2i", 0.3919, 0.3943, 0.0312], ["H", "2i", 0.4981, 0.8355, 0.2391], ["O", "2i", 0.3087, 0.8347, 0.7912], ["N", "2i", 0.1075, 0.201, 0.1505], ["Br", "2i", 0.2559, 0.6026, 0.3942]], "relaxed_in": "r²SCAN+rVV10", "starting_structure": "a measured one from the Crystallography Open Database"}, "ground_state": {"method": "r²SCAN+rVV10", "program": "dft", "energy_above_hull_meV_per_atom": 215, "magnetic_order": "none"}, "notes_on_the_results": {"notes": ["By Löwdin's projections, Br's p orbital along the axis of Vzz holds 1.21 electrons, and the two across it 1.95 each on average. These counts move charge from anions to cations, so they compare only between sites with like neighbours, and to about 0.03 electron. In our tests such counts followed large changes of a gradient, but not always those of about 10%.", "Where the asymmetry is near 1, Vzz's sign and axis say little.", "The remaining notes are on the crystal's structure and ground state.", "Its volume ends 7% smaller than in the measured structure from which it began. The calculation leaves out thermal and zero-point expansion."]}, "run_times": {"this_property": ["r²SCAN+rVV10 single point with electric field gradients (42 atoms, 96 k-points): 24 s on 16 vCPUs (Intel Xeon).", "r²SCAN+rVV10 single point (42 atoms, 96 k-points): 14 s on 16 vCPUs (AMD EPYC).", "Together these used 10 vCPU-minutes."]}}